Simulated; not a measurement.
{"formula": "HgCl2", "space_group": "Pnma", "property": "relaxed structure and ground state", "method": {"name": "LDA", "program": "dft", "in_general": "The crystal is relaxed with density functional theory in a plane-wave PAW code, using LDA, the local density approximation, with spin. DFT starts from a learned potential's guess (PET-MAD or PET-OMat) where that lies near the starting structure, and from the starting structure too where the guess goes far. A few collinear magnetic orders are tried wherever a moment survives, and the relaxation keeps the starting symmetry unless such an order lowers it. All this is at 0 K, for perfectly ordered crystals, without zero-point energy, spin–orbit coupling, a Hubbard U or long-range dispersion forces.", "caveats": ["Its PAW files were made for PBE, and in tests two programs' LDA formation energies typically differed by 0.01 eV per atom, and by 0.02 in oxides."]}, "values": {"volume_Å3_per_atom": 24.42, "density_g_per_cm3": 6.15, "formation_energy_eV_per_atom": -0.768, "band_gap_eV": 2.6, "least_direct_gap_eV": 2.6, "magnetic_order": "none"}, "structure": {"cell": {"a": 12.305, "b": 5.724, "c": 4.161}, "sites": [["Hg", "4c", 0.1273, 0.25, 0.0543], ["Cl", "4c", 0.273, 0.25, 0.3957], ["Cl", "4c", 0.4852, 0.25, 0.7991]], "relaxed_in": "LDA", "starting_structure": "a measured one from the Crystallography Open Database", "before_relaxation": {"space_group": "Pnma", "cell": {"a": 12.735, "b": 5.963, "c": 4.325}, "sites": [["Hg", "4c", 0.126, 0.25, 0.05], ["Cl", "4c", 0.255, 0.25, 0.406], ["Cl", "4c", 0.496, 0.25, 0.806]]}}, "measured": ["Measured at an unlisted temperature: a = 12.735 Å, b = 5.963 Å and c = 4.325 Å (Wyckoff, Crystal Structures, volume 1, 1963; COD 9009212). The relaxed volume is 10.8% smaller. In the measured cell, the relaxed fractional coordinates put every atom within 0.24 Å of its measured place."], "notes_on_the_results": {"notes": ["Relaxed HgCl₂: space group Pnma, 12 atoms in the primitive cell, 24.42 Å³ per atom, 6.15 g/cm³", "Neighbours: Hg has 8 Cl (2 at 2.28 to 2.29 and 6 at 3.18 to 3.34 Å, the nearest two 178° apart). Cl1 has 4 Hg (1 at 2.29, 2 at 3.18 and 1 at 3.27 Å). Cl2 has 2 Hg at 2.28 and 3.21 Å (97° apart).", "The strongest bonds, judged by their lengths, form separate HgCl₂ groups, and the shortest contact between those is Cl–Cl at 3.10 Å.", "DFT ends in this structure both from the starting structure and from a learned potential's guess.", "Formation energy: −0.768 eV per atom, from solid Hg (space group R-3m) and Cl₂ molecules.", "Magnetism: no moments survive from a start with parallel spins.", "Band gap (LDA): 2.60 eV, direct, at Γ."]}, "run_times": {"this_calculation": ["LDA single point, 2 runs (12 atoms, spin-polarised): 15 s (30 k-points) and 15 s (36 k-points) on 4 vCPUs (AMD EPYC).", "LDA relaxation, 3 runs (12 atoms): from 25 s (24 k-points, 5 steps) to 60 s (30 k-points, 11 steps) on 4 vCPUs (Intel Xeon), summing to 1.9 min.", "LDA relaxation (12 atoms, 140 k-points, 2 steps): 4 s on 16 vCPUs (AMD EPYC).", "LDA single point with band energies, 2 runs (12 atoms, 32 k-points): 7 s (bands at 4 k-points) and 24 s (bands at 72 k-points) on 4 vCPUs (Intel Xeon).", "Together these used 13 vCPU-minutes."]}}